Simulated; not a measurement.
{"material": "Fm-3m YH₂(111) on P4₂/mnm TaO₂(100)", "family": "joints between two conductors", "design": {"substrate": "TaO2", "film": "YH2", "fit": 1}, "method": "One abrupt interface between two stoichiometric slabs in vacuum, at 0 K, with the film strained to the substrate. Indices are on the axes of each space group's standard setting. Each crystal was relaxed beforehand in r²SCAN+rVV10 in VASP. The learned potential PET-MAD ranked its faces and endings, and with D3 chose the arrangement, and but for magnetic metals and some other magnets set the film's thinning and inner displacements and each slab's far face, which DFT holds as they are. r²SCAN+rVV10 in our DFT code (PAW, 480 eV, dipole correction) relaxed up to 6 Å on each side of the interface, and the same atoms of each slab alone, for up to three pairs of endings. The values are those of the pair with the highest work of separation less the cost of its two cuts, which is the potential's less what the bare slabs gain in DFT.", "check_against_measurements": {"summary": "The works were compared with published values for 30 pairs. The 6 pairs of solid elements, whose values rest on estimated surface energies, were 0.27 J/m² off (root mean square), but the 24 of a metal on a carbide, nitride or boride, mostly measured as liquid drops and then raised by 28% (the median by which the solid metals' calculated surface energies exceed their liquids' measured surface tensions), were 1.3 J/m² too high on average, and their differences hardly beat predicting none (1.15 against 1.26 J/m²). The work functions of 41 faces, nearly all of elements, were 0.31 eV off, and 0.11 eV too low on average. Works between other compounds, and the distance, are unchecked. About a fifth of the library was added after this comparison: most of its magnets, ordered alloys and semimetals, every crystal of over 24 atoms, and those with Pr, Nd or a noble gas.", "properties": {"work of separation": {"bar": "missed, with an error in a change of 1.18 J/m², against a bar of 0.45 and 1.44 for predicting no change", "least_change_taken_as_resolved": "1.45 J/m²"}, "contact potential": {"bar": "missed, with an error in a change of 0.41 eV, against a bar of 0.30 and 0.82 for predicting no change", "least_change_taken_as_resolved": "0.45 eV"}}}, "warnings": ["Nothing tests how far the two crystals would react in time, or whether this interface could be grown. Other faces, endings or oxygen contents can give very different values."], "caution": "Some of these results are doubtful; see the notes after them.", "substrate": {"formula": "TaO2", "space_group": "P4_2/mnm", "lattice_lengths_A": [4.948, 4.948, 2.853], "face": "(100)", "cells_in_the_ending": 1, "outer_planes_before_relaxing": "O, Ta at 1.1 Å, O at 2.1 Å, O at 2.5 Å", "on_the_relaxed_bare_face": "each element's outermost atom lies at a depth of 0.0 Å for O and 1.2 Å for Ta", "bare_work_function_eV": 4.58}, "film": {"formula": "YH2", "space_group": "Fm-3m", "lattice_lengths_A": [5.192, 5.192, 5.192], "face": "(111)", "cells_in_the_ending": 1, "outer_planes_before_relaxing": "H, Y at 0.7 Å, H at 1.5 Å, H at 3.0 Å", "on_the_relaxed_bare_face": "each element's outermost atom lies at a depth of 0.0 Å for H and 0.9 Å for Y", "note": "The lattice lengths are the unstrained crystal's, and the bare levels the strained film's.", "bare_work_function_eV": 2.85}, "fit": "7 cells of YH₂(111) on 6 of TaO₂(100), with [12-3] along [01-3], in 84.7 Å² and 174 atoms; the film is strained by +1.9% and +1.8% in the plane and −0.4% along its normal", "values": {"work_of_separation_J_per_m2": 1.55, "shortest_distance_across_A": 1.91, "contact_potential_eV": -1.73}, "standard_errors": {}, "definitions": {"work_of_separation_J_per_m2": "The energy to part the interface into two relaxed slabs, with the film still strained.", "shortest_distance_across_A": "The shortest distance between an atom of the substrate and one of the film.", "contact_potential_eV": "The film's work function less the substrate's, on the bare faces that join."}, "search": ["the learned potential PET-MAD, with D3's dispersion, relaxed 32 placings, and has a work of separation of 1.46 J/m² for this one", "TaO₂ ends, before relaxing and in one cell of its face, in O, Ta at 1.1 Å, O at 2.1 Å, O at 2.5 Å", "YH₂ ends, before relaxing and in one cell of its face, in H, Y at 0.7 Å, H at 1.5 Å, H at 3.0 Å"], "other_endings": [], "bonding": "shortest distance across 1.91 Å (H–Ta, the film's atom first); contacts within 1.17 times their covalent radii and 0.7 Å of both atoms' shortest: H–Ta 5.9 per nm² at 1.91–2.04 Å, Y–O 13.0 per nm² at 2.16–2.77 Å", "structure": {"cell_A": [[8.56, 4.948, 0.0], [-8.56, 4.948, 0.0], [0.0, 0.0, 38.4]], "symbols": "O Ta O O Ta O O Ta O O Ta O O Ta O O Ta O O Ta O O Ta O O Ta O O Ta O O Ta O O Ta O O Ta O O Ta O O Ta O O Ta O O Ta O O Ta O O Ta O O Ta O O Ta O O Ta O O Ta O O Ta O O Ta O O Ta O O Ta O O Ta O O Ta O O Ta O H Y H H Y H H Y H H Y H H Y H H Y H H Y H H Y H H Y H H Y H H Y H H Y H H Y H H Y H H Y H H Y H H Y H H Y H H Y H H Y H H Y H H Y H H Y H H Y H H Y H H Y H H Y H H Y H", "substrate_atoms": 90, "positions_from_the_learned_potential_A": [[-4.28, 5.33, 7.33], [-5.7, 4.9, 8.56], [4.28, 3.62, 9.26], [-5.71, 6.23, 9.91], [-4.28, 7.4, 10.94], [2.85, 3.62, 11.91], [-4.28, 6.05, 12.36], [-5.71, 4.95, 13.41], [4.28, 3.79, 14.36], [-5.84, 6.29, 14.81], [-4.41, 7.34, 15.77], [3.04, 3.63, 16.88], [-4.25, 6.06, 17.28], [-5.65, 5.01, 18.47], [4.35, 4.15, 19.27], [-1.42, 5.33, 7.33], [-2.85, 4.9, 8.56], [-1.42, 8.56, 9.26], [-2.86, 6.23, 9.91], [-1.43, 7.4, 10.94], [5.7, 3.62, 11.91], [-1.43, 6.05, 12.36], [-2.85, 4.95, 13.41], [-1.41, 8.77, 14.44], [-2.79, 6.33, 14.88], [-1.23, 7.38, 15.86], [5.72, 3.41, 16.71], [-1.41, 6.03, 17.43], [-2.96, 5.01, 18.4], [7.02, 4.34, 19.24], [-7.13, 5.33, 7.33], [0.0, 9.84, 8.56], [1.43, 3.62, 9.26], [-0.0, 1.28, 9.91], [1.43, 2.45, 10.94], [-0.0, 3.62, 11.91], [1.42, 1.1, 12.36], [0.0, 0.0, 13.41], [1.43, 3.87, 14.44], [-0.02, 1.42, 14.92], [1.5, 2.53, 15.88], [-0.15, 3.43, 16.9], [1.53, 1.24, 17.38], [0.16, 0.15, 18.33], [1.35, 4.24, 19.68], [1.43, 5.33, 7.33], [0.0, 4.9, 8.56], [1.43, 8.56, 9.26], [-0.0, 6.23, 9.91], [1.43, 7.4, 10.94], [-0.0, 8.56, 11.91], [1.42, 6.05, 12.36], [0.0, 4.95, 13.41], [1.42, 8.79, 14.43], [0.09, 6.26, 14.86], [1.4, 7.49, 15.91], [-0.03, 8.61, 16.98], [1.29, 6.2, 17.51], [0.04, 4.78, 18.18], [-7.26, 4.23, 19.69], [4.28, 5.33, 7.33], [2.86, 4.9, 8.56], [-4.28, 3.62, 9.26], [2.85, 6.23, 9.91], [4.28, 7.4, 10.94], [-5.71, 3.62, 11.91], [4.28, 6.05, 12.36], [2.85, 4.95, 13.41], [-4.29, 3.86, 14.46], [2.84, 6.33, 14.92], [-4.27, 2.52, 15.92], [-5.71, 3.56, 17.03], [4.25, 6.11, 17.46], [2.68, 4.96, 18.27], [-4.11, 3.92, 19.74], [7.14, 5.33, 7.33], [5.71, 4.9, 8.56], [-1.42, 3.62, 9.26], [5.7, 6.23, 9.91], [-1.43, 2.45, 10.94], [-2.86, 3.62, 11.91], [-1.43, 1.1, 12.36], [5.71, 4.95, 13.41], [-1.43, 3.82, 14.44], [5.59, 6.24, 14.87], [-1.62, 2.45, 15.85], [-2.87, 3.56, 17.05], [-1.48, 1.08, 17.39], [5.62, 4.79, 17.96], [-1.38, 4.26, 19.56], [3.12, 2.23, 31.07], [3.52, 4.35, 30.17], [1.48, 3.64, 29.53], [3.51, 4.35, 27.98], [1.48, 3.64, 27.23], [3.11, 2.23, 26.5], [1.46, 3.65, 24.99], [3.06, 2.25, 24.28], [3.56, 4.41, 23.51], [2.98, 2.33, 22.03], [3.52, 4.51, 21.29], [2.94, 6.18, 19.74], [-0.55, 2.94, 31.07], [-0.14, 5.06, 30.17], [-2.18, 4.35, 29.53], [-0.15, 5.06, 27.98], [-2.19, 4.35, 27.23], [-0.56, 2.94, 26.5], [-2.19, 4.33, 24.99], [-0.57, 2.91, 24.22], [-0.15, 5.04, 23.6], [-0.52, 2.8, 21.93], [-0.11, 4.99, 21.42], [-2.81, 6.46, 19.66], [0.67, 9.3, 31.07], [1.08, 1.52, 30.17], [-0.96, 0.82, 29.53], [1.07, 1.52, 27.98], [-0.97, 0.82, 27.23], [0.66, 9.3, 26.5], [-0.98, 0.81, 24.95], [0.66, 9.27, 24.24], [1.05, 1.49, 23.51], [0.52, 9.26, 22.04], [1.17, 1.37, 21.27], [-0.13, 1.57, 19.56], [-4.22, 3.64, 31.07], [-3.81, 5.76, 30.17], [-5.85, 5.06, 29.53], [-3.82, 5.76, 27.98], [-5.86, 5.06, 27.23], [-4.23, 3.64, 26.5], [-5.88, 5.07, 24.99], [-4.23, 3.67, 24.28], [-3.85, 5.83, 23.57], [-4.22, 3.77, 22.14], [-3.99, 5.84, 21.36], [-5.63, 6.38, 19.82], [5.56, 5.06, 31.07], [-2.59, 2.23, 30.17], [3.93, 6.47, 29.53], [-2.6, 2.23, 27.98], [3.92, 6.47, 27.23], [5.55, 5.06, 26.5], [3.94, 6.48, 24.96], [5.58, 5.08, 24.23], [-2.62, 2.26, 23.4], [5.77, 5.23, 21.81], [-2.64, 2.6, 21.14], [4.06, 6.61, 21.53], [-1.78, 6.47, 31.07], [-1.37, 8.59, 30.17], [-3.41, 7.88, 29.53], [-1.38, 8.59, 27.98], [-3.42, 7.88, 27.23], [-1.78, 6.47, 26.5], [-3.43, 7.91, 24.96], [-1.78, 6.45, 24.29], [-1.43, 8.55, 23.47], [-1.8, 6.34, 22.03], [-1.41, 8.37, 21.23], [5.1, 3.01, 21.71], [1.89, 5.76, 31.07], [2.3, 7.88, 30.17], [0.26, 7.18, 29.53], [2.29, 7.89, 27.98], [0.25, 7.18, 27.23], [1.88, 5.76, 26.5], [0.25, 7.18, 24.99], [1.88, 5.77, 24.29], [2.31, 7.86, 23.46], [1.86, 5.8, 22.05], [2.35, 7.88, 21.16], [0.17, 6.91, 20.42]], "relaxed_positions_A": [[-4.28, 5.33, 7.33], [-5.7, 4.9, 8.56], [4.28, 3.62, 9.26], [-5.71, 6.23, 9.91], [-4.28, 7.4, 10.94], [2.85, 3.62, 11.91], [-4.28, 6.05, 12.36], [-5.71, 4.95, 13.41], [4.27, 3.77, 14.34], [-5.93, 6.31, 14.79], [-4.42, 7.32, 15.74], [2.96, 3.58, 16.85], [-4.27, 6.03, 17.23], [-5.65, 4.98, 18.45], [4.38, 4.12, 19.22], [-1.42, 5.33, 7.33], [-2.85, 4.9, 8.56], [-1.42, 8.56, 9.26], [-2.86, 6.23, 9.91], [-1.43, 7.4, 10.94], [5.7, 3.62, 11.91], [-1.43, 6.05, 12.36], [-2.85, 4.95, 13.41], [-1.43, 8.78, 14.42], [-2.78, 6.35, 14.84], [-1.24, 7.37, 15.87], [5.67, 3.45, 16.67], [-1.45, 6.05, 17.36], [-2.97, 5.03, 18.38], [7.05, 4.22, 19.18], [-7.13, 5.33, 7.33], [0.0, 9.84, 8.56], [1.43, 3.62, 9.26], [-0.0, 1.28, 9.91], [1.43, 2.45, 10.94], [-0.0, 3.62, 11.91], [1.42, 1.1, 12.36], [0.0, 0.0, 13.41], [1.43, 3.87, 14.44], [-0.05, 1.39, 14.88], [1.41, 2.51, 15.88], [-0.12, 3.47, 16.96], [1.51, 1.18, 17.32], [0.23, 0.09, 18.37], [1.48, 3.93, 19.79], [1.43, 5.33, 7.33], [0.0, 4.9, 8.56], [1.43, 8.56, 9.26], [-0.0, 6.23, 9.91], [1.43, 7.4, 10.94], [-0.0, 8.56, 11.91], [1.42, 6.05, 12.36], [0.0, 4.95, 13.41], [1.43, 8.78, 14.39], [0.08, 6.3, 14.8], [1.41, 7.48, 15.89], [0.03, 8.61, 16.95], [1.36, 6.08, 17.3], [0.04, 4.89, 18.31], [-7.28, 3.9, 19.58], [4.28, 5.33, 7.33], [2.86, 4.9, 8.56], [-4.28, 3.62, 9.26], [2.85, 6.23, 9.91], [4.28, 7.4, 10.94], [-5.71, 3.62, 11.91], [4.28, 6.05, 12.36], [2.85, 4.95, 13.41], [-4.29, 3.88, 14.48], [2.88, 6.32, 14.88], [-4.22, 2.5, 15.92], [-5.7, 3.55, 17.0], [4.22, 6.06, 17.48], [2.62, 4.88, 18.3], [-4.16, 3.99, 19.74], [7.14, 5.33, 7.33], [5.71, 4.9, 8.56], [-1.42, 3.62, 9.26], [5.7, 6.23, 9.91], [-1.43, 2.45, 10.94], [-2.86, 3.62, 11.91], [-1.43, 1.1, 12.36], [5.71, 4.95, 13.41], [-1.43, 3.85, 14.45], [5.63, 6.23, 14.86], [-1.6, 2.47, 15.9], [-2.87, 3.55, 17.09], [-1.43, 1.08, 17.44], [5.65, 4.79, 17.95], [-1.45, 4.22, 19.67], [3.35, 2.37, 30.98], [3.76, 4.49, 30.07], [1.72, 3.78, 29.43], [3.75, 4.49, 27.88], [1.71, 3.78, 27.13], [3.34, 2.37, 26.41], [1.69, 3.78, 24.92], [3.27, 2.38, 24.2], [3.82, 4.53, 23.47], [3.29, 2.43, 21.95], [3.75, 4.57, 21.25], [2.86, 6.12, 19.76], [-0.32, 3.08, 30.98], [0.09, 5.19, 30.07], [-1.95, 4.49, 29.43], [0.08, 5.2, 27.88], [-1.96, 4.49, 27.13], [-0.33, 3.08, 26.41], [-1.95, 4.49, 24.92], [-0.33, 3.06, 24.17], [0.07, 5.17, 23.54], [-0.36, 2.92, 21.91], [0.08, 5.03, 21.36], [-2.74, 6.51, 19.57], [0.91, 9.44, 30.98], [1.32, 1.66, 30.07], [-0.72, 0.95, 29.43], [1.31, 1.66, 27.88], [-0.73, 0.95, 27.13], [0.9, 9.44, 26.41], [-0.7, 0.93, 24.86], [0.93, 9.41, 24.1], [1.28, 1.65, 23.4], [0.72, 9.6, 21.93], [1.38, 1.8, 21.15], [-0.23, 1.37, 19.76], [-3.98, 3.78, 30.98], [-3.58, 5.9, 30.07], [-5.62, 5.2, 29.43], [-3.59, 5.9, 27.88], [-5.62, 5.2, 27.13], [-3.99, 3.78, 26.41], [-5.62, 5.19, 24.89], [-3.96, 3.79, 24.19], [-3.61, 5.97, 23.5], [-3.96, 3.83, 22.07], [-3.76, 5.9, 21.3], [-5.47, 6.3, 19.86], [5.8, 5.2, 30.98], [-2.35, 2.37, 30.07], [4.17, 6.61, 29.43], [-2.36, 2.37, 27.88], [4.16, 6.61, 27.13], [5.79, 5.2, 26.41], [4.18, 6.61, 24.86], [5.84, 5.21, 24.21], [-2.38, 2.36, 23.32], [6.08, 5.29, 21.73], [-2.41, 2.64, 21.03], [4.3, 6.62, 21.32], [-1.54, 6.61, 30.98], [-1.13, 8.73, 30.07], [-3.17, 8.02, 29.43], [-1.14, 8.73, 27.88], [-3.18, 8.02, 27.13], [-1.55, 6.61, 26.41], [-3.18, 8.03, 24.87], [-1.52, 6.57, 24.2], [-1.17, 8.69, 23.4], [-1.55, 6.44, 21.91], [-1.06, 8.48, 21.17], [5.4, 3.08, 21.56], [2.13, 5.9, 30.98], [2.54, 8.02, 30.07], [0.5, 7.32, 29.43], [2.53, 8.02, 27.88], [0.49, 7.32, 27.13], [2.12, 5.9, 26.41], [0.51, 7.32, 24.9], [2.09, 5.9, 24.17], [2.57, 7.99, 23.37], [2.1, 5.91, 21.95], [2.66, 7.98, 21.07], [0.03, 6.38, 19.71]], "largest_force_eV_per_A": 0.072}, "notes_on_the_results": {"warnings": ["The joined cell has rearranged, moving an atom of H in YH₂ by 2.7 Å, and another search could end elsewhere.", "The crystals have begun to react or mix, and the values include that. These atoms have lost at least half of their shortest bonds to their own crystal, and are bonded to the other: 1 H of YH₂ (from Y to Ta)."]}, "run_times": ["structure search with the learned potential PET-MAD and D3 (174 atoms): 612 s on 16 vCPUs (AMD EPYC).", "r²SCAN+rVV10 relaxation of a slab in our DFT code, 4 runs (84 to 174 atoms): 52 to 1,249 s each on 16 vCPUs (AMD EPYC, Intel Xeon).", "r²SCAN+rVV10 single point of a slab in our DFT code, 3 runs (84 to 174 atoms): 25 to 388 s each on 16 vCPUs (AMD EPYC, Intel Xeon)."]}